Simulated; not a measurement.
{"formula": "CsAs2Se4", "space_group": "P-1", "property": "electric field gradients and quadrupole couplings", "method": {"name": "r²SCAN+rVV10", "program": "dft", "known_error": "In our tests on 74 crystals, 83 quadrupole couplings of various elements lay typically 10% from the measured ones, and within 25% four times in five, though small ones can be far off."}, "notes": ["The gradients are for atoms at rest. Vzz is the tensor's principal value of largest size. A coupling is the size of eQVzz/h, for the isotope's tabulated quadrupole moment Q (Stone, IAEA, INDC(NDS)-0833, 2021). A site's number counts its element's sites in the structure's order.", "The remaining notes are on the crystal's structure and ground state.", "The gap in r²SCAN+rVV10 is typically 20 to 30% too narrow, by our tests."], "caution": "Some of these results are doubtful; see the notes after them.", "values": {"sites": {"Cs": {"Vzz_1e21_V_per_m2": -5.59, "asymmetry": 0.25, "isotope": "133Cs", "quadrupole_coupling_size_MHz": 0.463, "highest_NQR_line_MHz": 0.099}, "As1": {"Vzz_1e21_V_per_m2": -14.2, "asymmetry": 0.24, "Vzz_axis": "at 25° to its shortest bond (to Se)", "isotope": "75As", "quadrupole_coupling_size_MHz": 107, "highest_NQR_line_MHz": 53.8}, "As2": {"Vzz_1e21_V_per_m2": -14.6, "asymmetry": 0.67, "Vzz_axis": "at 44° to its shortest bond (to Se)", "isotope": "75As", "quadrupole_coupling_size_MHz": 110, "highest_NQR_line_MHz": 59.0}, "Se1": {"Vzz_1e21_V_per_m2": -38.0, "asymmetry": 0.64}, "Se2": {"Vzz_1e21_V_per_m2": 31.6, "asymmetry": 0.45}, "Se3": {"Vzz_1e21_V_per_m2": 50.3, "asymmetry": 0.97}, "Se4": {"Vzz_1e21_V_per_m2": 30.6, "asymmetry": 1.0}}}, "structure": {"cell": {"a": 6.628, "b": 6.544, "c": 9.739, "alpha": 88.89, "beta": 99.5, "gamma": 104.27}, "sites": [["Cs", "2i", 0.1666, 0.3277, 0.4334], ["As", "2i", 0.1843, 0.3552, 0.9515], ["As", "2i", 0.4011, 0.9002, 0.1728], ["Se", "2i", 0.0673, 0.8183, 0.2555], ["Se", "2i", 0.1581, 0.707, 0.9046], ["Se", "2i", 0.4154, 0.9103, 0.5918], ["Se", "2i", 0.479, 0.4178, 0.7894]], "relaxed_in": "r²SCAN+rVV10", "starting_structure": "a guess, made by putting other elements into another crystal's structure, and relaxing or resizing it with learned potentials"}, "ground_state": {"method": "r²SCAN+rVV10", "program": "dft", "energy_above_hull_meV_per_atom": 6, "magnetic_order": "none"}, "notes_on_the_results": {"notes": ["By Löwdin's projections, As1's p orbital along the axis of Vzz holds 1.02 electrons, and the two across it 0.87 each on average; As2's p orbital along the axis of Vzz holds 1.08 electrons, and the two across it 0.87 each on average. These counts move charge from anions to cations, so they compare only between sites with like neighbours, and to about 0.03 electron. In our tests such counts followed large changes of a gradient, but not always those of about 10%.", "Where the asymmetry is near 1, Vzz's sign and axis say little."]}, "run_times": {"this_property": ["r²SCAN+rVV10 single point with electric field gradients (14 atoms, 120 k-points): 28 s on 16 vCPUs (Intel Xeon).", "r²SCAN+rVV10 single point (14 atoms, 120 k-points): 39 s on 16 vCPUs (Intel Xeon).", "Together these used 18 vCPU-minutes."]}}